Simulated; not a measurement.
{"formula": "Ba6Sb2PS", "space_group": "P2_1/c", "property": "Bader charges", "method": {"name": "r²SCAN+rVV10, with Bader's analysis of the density", "program": "our DFT code", "known_error": "In our tests on over 100 crystals, our DFT code's and VASP's mean charges of an element differed by 0.01 e in the median, and by about 0.3 e at most, in perchlorates, where our DFT code's match a calculation with all the electrons."}, "notes": ["Sites are numbered by element in the order of the structure's list, and are given only where an element's atoms differ by 0.05 e or more.", "A Bader charge is not an oxidation state: in a salt it's usually smaller, and in an alloy it also counts how the atoms share the space.", "Our own script averages the atoms' charges, and gives any maximum of the density on a bond between two like atoms of a non-metal or metalloid to those atoms.", "Electrons between the atoms, as in an electride, count as an atom's unless the density has a maximum there.", "The values leave out spin–orbit coupling."], "caution": "The crystal's structure or ground state is in some doubt; see the notes after the results.", "values": {"mean_charges_e": {"Ba": 1.23, "Sb": -1.98, "P": -1.93, "S": -1.52}, "charges_of_unlike_sites_e": {"Ba1": 1.2, "Ba2": 1.26, "Ba3": 1.25}, "mean_basin_volumes_Å3": {"Ba": 34.1, "Sb": 64.2, "P": 42.0, "S": 36.9}}, "structure": {"cell": {"a": 7.86, "b": 9.018, "c": 13.994, "beta": 123.88}, "sites": [["Ba", "4e", 0.1229, 0.0462, 0.2499], ["Ba", "4e", 0.2377, 0.6927, 0.0614], ["Ba", "4e", 0.3866, 0.1873, 0.0636], ["Sb", "4e", 0.2939, 0.097, 0.7483], ["P", "2a", 0, 0, 0], ["S", "2d", 0.5, 0, 0.5]], "relaxed_in": "r²SCAN+rVV10", "starting_structure": "a calculated one from the Alexandria database"}, "ground_state": {"method": "r²SCAN+rVV10", "program": "our DFT code", "energy_above_hull_meV_per_atom": 68, "magnetic_order": "ferromagnetic", "kind_of_order_is_decided_in_this_method": false}, "notes_on_the_results": {"notes": ["The remaining notes are on the crystal's structure and ground state.", "DFT often gives a metal weak moments that the real one lacks, so this one's may not be real."]}, "run_times": {"this_property": ["Our DFT code, r²SCAN+rVV10 single point with Bader charges (20 atoms, 120 k-points, spin-polarised): 2.6 min on 16 vCPUs (AMD EPYC)."]}}